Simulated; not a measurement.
{"formula": "Ag2(NO3)Br", "space_group": "Pnma", "property": "spin–orbit splittings at the band edges", "method": {"name": "r²SCAN with spin–orbit coupling", "program": "dft", "known_error": "In our tests on 11 semiconductors with no atom heavier than tellurium, r²SCAN's split-off energies were typically 5% under the measured ones (in Carrier and Wei, arXiv:cond-mat/0403409), while its gaps are usually too narrow, and its spin splittings have had only one test against measurement (Sakano et al., arXiv:1205.3005)."}, "notes": ["The bands, and so the gap, were made self-consistent with spin–orbit coupling, with no atom moved.", "The crystal has an inversion, which with time reversal keeps every level twofold, so no band's spins are split.", "Coordinates of k are in the reciprocal axes of the conventional cell.", "The remaining notes are on the crystal's structure and ground state.", "r²SCAN puts Cu's and Ag's filled d levels too high, so such a compound's gap is typically 0.8 to 1.5 eV too narrow, and can close."], "values": {"r²SCAN_gap_without_the_coupling_eV": 2.07, "r²SCAN_gap_with_the_coupling_eV": 2.05, "valence_top_at": "near k = (0, 0.42, 0)", "conduction_bottom_at": "near k = (0.42, 0, 0)", "valence_spin_splitting_meV": 0, "valence_spin_splitting_coefficient_α_eV_Å": 0, "conduction_spin_splitting_meV": 0, "conduction_spin_splitting_coefficient_α_eV_Å": 0}, "structure": {"cell": {"a": 6.734, "b": 5.08, "c": 13.001}, "sites": [["Ag", "4c", 0.1399, 0.25, 0.2486], ["Ag", "4c", 0.2599, 0.25, 0.9733], ["N", "4c", 0.1456, 0.25, 0.6489], ["Br", "4c", 0.3885, 0.25, 0.4105], ["O", "4c", 0.2882, 0.25, 0.7102], ["O", "8d", 0.0719, 0.0363, 0.6178]], "relaxed_in": "r²SCAN", "starting_structure": "a measured one from the Crystallography Open Database"}, "ground_state": {"method": "r²SCAN", "program": "dft", "energy_above_hull_meV_per_atom": 0, "magnetic_order": "none"}, "notes_on_the_results": {"notes": ["Without the coupling, neither edge is a threefold level that lies clear of the other bands, so no split-off energy is given."]}, "run_times": {"this_property": ["r²SCAN+SOC single point with band energies (28 atoms, 24 k-points, with a search for the band edges over many further k-points): 31 s on 16 vCPUs (AMD EPYC)."]}}